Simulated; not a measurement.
{"formula": "NbO2", "space_group": "P2_1/c", "property": "surface energy and work function", "of": {"face": "(0 0 1)", "termination": "O, with O at 0.62 Å and Nb at 0.97 Å beneath it as cut"}, "method": {"name": "r²SCAN on a slab", "program": "dft", "known_error": "In our r²SCAN tests on four faces of Fe and Ni, work functions were 0.25 to 1.0 eV too low, and Fe's mean surface energy matched measurement; other magnets' are untested."}, "notes": ["Those differ slightly, which adds to the error of any difference between the runs, and can by itself fail a check.", "The slab was started in the crystal's magnetic order, and no other was tried at the face.", "The surface stress is rough: in our test on one face of a metal, it went from 0.8 to 1.9 N/m with the mesh and the thickness.", "The moments are sizes, for each element's outermost atoms, however deep those lie. Each is within a sphere whose radius is about 0.4 of its atom's shortest bond, so a change in that bond at the face changes the value by that alone.", "The cut breaks 23.9 Nb–O (2.04 to 2.18 Å) bonds per nm², for the two new faces together.", "The slab is bare and stoichiometric. A learned potential (PET-OMat) chose its cut and starting positions, from which r²SCAN relaxed it. A reconstruction may have been missed, and no other thickness was tried.", "The remaining notes are on the crystal's structure and ground state.", "Without a U, r²SCAN can turn an insulating oxide or halide with moments into a metal.", "r²SCAN can give a metal moments that are too large, or that the real one lacks, and can choose the wrong order."], "structure": {"cell": {"a": 5.025, "b": 4.988, "c": 5.328, "beta": 102.84}, "sites": [["Nb", "4e", 0.2156, 0.0543, 0.2933], ["O", "4e", 0.0677, 0.7477, 0.0201], ["O", "4e", 0.4397, 0.1816, 0.6401]], "relaxed_in": "r²SCAN", "starting_structure": "a calculated one from the Alexandria database", "slab": {"atoms": 36, "thickness_A": 15.6, "surface_cell": {"a": 4.99, "b": 5.02, "gamma": 90.0}}}, "values": {"surface_energy_J_per_m2": 1.38, "work_function_eV": 4.51, "tensile_surface_stress_averaged_over_directions_N_per_m": 1.5, "outer_atoms_move_out_from_slab_middle_A": {"O": -0.21}, "moment_within_spheres_of_topmost_atoms_μB": {"Nb": 0.45}, "their_moment_within_spheres_in_the_crystal_μB": {"Nb": 0.33}}, "ground_state": {"method": "r²SCAN", "program": "dft", "energy_above_hull_meV_per_atom": 53, "magnetic_order": "antiferromagnetic"}, "notes_on_the_results": {"notes": ["The remaining notes are on the crystal's structure and ground state.", "The crystal lies 53 meV per atom above another structure of this formula, one from the Materials Project in space group I4_1/a."]}, "run_times": {"this_property": ["The learned potential PET-OMat, first guess at the structure, which DFT may not use (12 atoms): 13 s on 4 vCPUs (Intel Xeon).", "The learned potential PET-OMat, screening and relaxations of candidate slabs, 3 runs (at most 96 atoms): from 51 s (1 face) to 6.8 min (15 faces) on 16 vCPUs (AMD EPYC), summing to 9.3 min.", "r²SCAN relaxation in a fixed cell, with its SCF unconverged (48 atoms, 36 k-points, spin-polarised, cell with vacuum, 1 step): 45 min on 16 vCPUs (AMD EPYC).", "r²SCAN relaxation in a fixed cell (48 atoms, 36 k-points, spin-polarised, cell with vacuum, 11 steps): 83 min on 32 vCPUs (AMD EPYC).", "r²SCAN single point, 6 runs (spin-polarised): from 50 s (12 atoms, 1,573 k-points) to 3.8 min (48 atoms, 72 k-points, cell with vacuum) on 16 vCPUs (AMD EPYC), summing to 14 min.", "r²SCAN relaxation in a fixed cell, 3 runs (36 atoms, spin-polarised, cell with vacuum): from 3.9 min (64 k-points, 8 steps) to 4.5 min (56 k-points, 11 steps) on 16 vCPUs (AMD EPYC), summing to 13 min.", "Together these used 66 vCPU-hours.", "These runs were for 3 cuts of its faces together."]}}